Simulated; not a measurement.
{"formula": "TaTe3", "space_group": "P2_1/m", "property": "electric field gradients and quadrupole couplings", "method": {"name": "r²SCAN+rVV10", "program": "dft", "known_error": "In our tests on 74 crystals, 83 quadrupole couplings of various elements lay typically 10% from the measured ones, and within 25% four times in five, though small ones can be far off."}, "notes": ["The gradients are for atoms at rest. Vzz is the tensor's principal value of largest size. A coupling is the size of eQVzz/h, for the isotope's tabulated quadrupole moment Q (Stone, IAEA, INDC(NDS)-0833, 2021). A site's number counts its element's sites in the structure's order.", "Spin–orbit coupling is left out, which can move the gradients at and beside Ta and Te. In our tests it moved some heavy elements' by next to nothing, and Bi's in Bi₂Se₃ by over half."], "caution": "Some of these results are doubtful; see the notes after them.", "values": {"sites": {"Ta1": {"Vzz_1e21_V_per_m2": 5.92, "asymmetry": 0.61, "Vzz_axis": "along b", "isotope": "181Ta", "quadrupole_coupling_size_MHz": 454, "highest_NQR_line_MHz": 93.5}, "Ta2": {"Vzz_1e21_V_per_m2": -4.51, "asymmetry": 0.84, "Vzz_axis": "at 43° to its shortest bond (to Te)", "isotope": "181Ta", "quadrupole_coupling_size_MHz": 345, "highest_NQR_line_MHz": 68.5}, "Te1": {"Vzz_1e21_V_per_m2": 8.76, "asymmetry": 0.65}, "Te2": {"Vzz_1e21_V_per_m2": -14.4, "asymmetry": 0.99}, "Te3": {"Vzz_1e21_V_per_m2": 19.3, "asymmetry": 0.52}, "Te4": {"Vzz_1e21_V_per_m2": 52.0, "asymmetry": 0.16}, "Te5": {"Vzz_1e21_V_per_m2": -21.1, "asymmetry": 0.07}, "Te6": {"Vzz_1e21_V_per_m2": 14.7, "asymmetry": 0.59}}}, "structure": {"cell": {"a": 10.725, "b": 3.713, "c": 11.546, "beta": 106.28}, "sites": [["Ta", "2e", 0.047, 0.25, 0.3294], ["Ta", "2e", 0.377, 0.25, 0.8076], ["Te", "2e", 0.1204, 0.25, 0.5994], ["Te", "2e", 0.4204, 0.25, 0.0801], ["Te", "2e", 0.5694, 0.25, 0.3576], ["Te", "2e", 0.7416, 0.25, 0.6175], ["Te", "2e", 0.7999, 0.25, 0.1371], ["Te", "2e", 0.9254, 0.25, 0.8503]], "relaxed_in": "r²SCAN+rVV10", "starting_structure": "a guess, made by putting other elements into another crystal's structure, and relaxing or resizing it with learned potentials"}, "ground_state": {"method": "r²SCAN+rVV10", "program": "dft", "energy_above_hull_meV_per_atom": 1, "magnetic_order": "none"}, "notes_on_the_results": {"notes": ["By Löwdin's projections, Ta1's d orbitals hold 4.07 electrons, and dxy + dx²−y² − (dxz + dyz)/2 − dz² is +0.06, with z along the axis of Vzz; Ta2's d orbitals hold 4.04 electrons, and dxy + dx²−y² − (dxz + dyz)/2 − dz² is +0.01, with z along the axis of Vzz. These counts move charge from anions to cations, so they compare only between sites with like neighbours, and to about 0.03 electron. A positive imbalance makes Vzz more positive, but uneven p orbitals, which aren't counted, often outweigh it.", "At Te1, Te2, Te3, Te4, Te5 and Te6, a coarser mesh of k-points may change the gradient by up to a quarter, or by 0.04 × 10²¹ V/m² where it is small.", "Where the asymmetry is near 1, Vzz's sign and axis say little."]}, "run_times": {"this_property": ["r²SCAN+rVV10 single point with electric field gradients, 2 runs (16 atoms): 30 s (210 k-points) and 43 s (432 k-points) on 16 vCPUs (AMD EPYC).", "r²SCAN+rVV10 single point (16 atoms, 210 k-points): 42 s on 16 vCPUs (AMD EPYC).", "Together these used 31 vCPU-minutes."]}}